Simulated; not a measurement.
{"formula": "CaO2", "space_group": "I4/mmm", "property": "Seebeck coefficient against doping and temperature", "of": {"carriers": "electrons"}, "method": {"name": "Boltzmann equation at a constant relaxation time, on HSE06's bands with spin–orbit coupling", "program": "The DFT code and BoltzTraP2 26.3.1", "known_error": "In our only tests with gaps over 1 eV in r²SCAN, on three oxides and TiCoSb, whose gaps reach 2.2 eV, it fell short of all 14 measured coefficients, typically by a third. Our tests had bands that were fitted to HSE06's levels at fewer k-points."}, "notes": ["Each mass is that of one parabolic band with as many electrons and the same conductivity or Seebeck coefficient.", "The values without an axis are for grains of all orientations side by side.", "While one sign of carrier conducts, the coefficient depends on how the relaxation time changes with energy, and not on its length. The second set of values has scattering in proportion to the density of states, which in doped crystals missed measurements by more, nearly always falling short, and sometimes had the wrong sign.", "Doping only moves the Fermi level in the static crystal's bands, which is crude at 10²¹ per cm³. Phonon drag and polarons are left out, and whether the crystal can be so doped or so heated isn't calculated.", "The remaining notes are on the crystal's structure and ground state.", "A real form can lie above another if it is made at high pressure or temperature. DFT can also misrank two forms, as r²SCAN puts rutile above anatase, and hcp Co above bcc.", "The gap in r²SCAN is typically 20 to 30% too narrow, by our tests."], "structure": {"cell": {"a": 3.268, "c": 6.735}, "sites": [["Ca", "2a", 0, 0, 0], ["O", "4e", 0, 0, 0.389]], "relaxed_in": "r²SCAN", "starting_structure": "a calculated one from the Materials Project"}, "values": {"net_doping_per_cm3": [1e+18, 1e+19, 1e+20, 1e+21], "seebeck_coefficient_microvolt_per_K": {"300 K": [-477, -282, -124, -72], "600 K": [-622, -426, -250, -142], "900 K": [-738, -541, -352, -204]}, "seebeck_coefficient_with_scattering_by_density_of_states_microvolt_per_K": {"300 K": [-424, -230, -61, -9], "600 K": [-513, -316, -129, -18], "900 K": [-587, -389, -198, -55]}, "seebeck_coefficient_by_axis_microvolt_per_K": {"a": {"300 K": [-474, -280, -116, -54], "600 K": [-596, -400, -220, -106], "900 K": [-690, -492, -303, -156]}, "c": {"300 K": [-500, -308, -188, -105], "600 K": [-741, -545, -362, -196], "900 K": [-843, -645, -449, -262]}}, "conductivity_over_relaxation_time_1e18_per_ohm_m_s": {"300 K": [0.041, 0.41, 4.0, 29], "600 K": [0.036, 0.36, 3.4, 28], "900 K": [0.03, 0.3, 3.0, 26]}, "conductivity_over_relaxation_time_by_axis_1e18_per_ohm_m_s": {"a": {"300 K": [0.056, 0.55, 5.3, 28], "600 K": [0.044, 0.44, 4.0, 25], "900 K": [0.031, 0.31, 2.9, 22]}, "c": {"300 K": [0.012, 0.12, 1.4, 31], "600 K": [0.02, 0.2, 2.2, 32], "900 K": [0.029, 0.29, 3.0, 35]}}, "fermi_level_above_the_conduction_band_bottom_eV": {"300 K": [-0.08, -0.01, 0.08, 0.24], "600 K": [-0.22, -0.1, 0.03, 0.21], "900 K": [-0.41, -0.23, -0.05, 0.17]}, "conductivity_mass_in_electron_masses": {"300 K": [0.69, 0.69, 0.71, 0.96], "600 K": [0.78, 0.79, 0.82, 1.0], "900 K": [0.93, 0.93, 0.95, 1.1]}, "seebeck_mass_in_electron_masses": {"300 K": [0.88, 0.88, 1.0, 2.5], "600 K": [1.4, 1.4, 1.6, 2.8], "900 K": [2.2, 2.2, 2.4, 3.3]}, "highest_power_factor_over_relaxation_time_1e10_W_per_m_K2_s": {"300 K": 15, "600 K": 55, "900 K": 110}, "doping_at_that_power_factor_per_cm3": {"300 K": 1e+21, "600 K": 1e+21, "900 K": 1e+21}, "seebeck_coefficient_at_that_power_factor_microvolt_per_K": {"300 K": -72, "600 K": -142, "900 K": -204}, "with_a_coefficient_of_at_least_100_microvolt_per_K": {"highest_power_factor_over_relaxation_time_1e10_W_per_m_K2_s": {"300 K": 9.2}, "doping_at_that_power_factor_per_cm3": {"300 K": 3e+20}, "seebeck_coefficient_at_that_power_factor_microvolt_per_K": {"300 K": -100}}, "gap_of_these_bands_eV": 5.03}, "ground_state": {"method": "r²SCAN", "program": "dft", "energy_above_hull_meV_per_atom": 80, "magnetic_order": "none"}, "notes_on_the_results": {"notes": ["HSE06's levels were calculated at every k-point. A rough fit to them, from r²SCAN's bands, served only to choose the first of those k-points.", "The bands have a gap of 5.03 eV, against a gap of 3.62 eV in r²SCAN with spin–orbit coupling.", "Within 0.3 eV of their bottom, the conduction bands have minima at the zone-boundary point k = (0, 0, 1) (one valley) and at a point near k = (0, 0, 0.68) (2 valleys, 0.15 eV higher). Here k is in the reciprocal axes of the conventional cell. Valleys with a barrier of under 15 meV between them count as one. Where two bands cross, the interpolation can make the crossing look like a valley.", "The sums count the calculated bands' states within 1.2 eV of the band edges, with BoltzTraP2's limit on the Fermi function's argument (fd._FD_XMAX) set to 60. For the second set, our script finds the mean squared velocity at each energy in bins of 0.005 meV, on up to eight randomly shifted k-meshes.", "BoltzTraP2 interpolated the bands from 344 k-points that symmetry leaves distinct, and misses further points near the edges by about 1 meV. As a check, the sums were repeated with those further points in the interpolation, with other random shifts. That changes the given tables of Seebeck coefficients and conductivities by 2% or less, with a coefficient's size taken as at least 86 μV/K and at most 500.", "The highest power factor is sought among the dopings of 10¹⁷ to 10²¹ per cm³ that give the coefficient the carriers' own sign, and leave the Fermi level within 0.5 eV of the gap. At 300, 600 and 900 K it is still rising at one of those limits. At 300 K its coefficient is under 100 μV/K in size, so the carriers' own conduction of heat would leave a poor thermoelectric.", "The remaining notes are on the crystal's structure and ground state.", "The crystal lies 80 meV per atom above another structure of this formula, one from OQMD in space group C2/c."]}, "run_times": {"this_property": ["r²SCAN+SOC single point with band energies, 6 runs (3 atoms, 245 k-points): from 5 s (bands at 21 k-points) to 12 s (bands at 289 k-points) on 4 vCPUs (AMD EPYC), summing to 43 s.", "Gaussian-process model of a hybrid's correction to the bands, 5 runs: 1 to 2 s each on 4 vCPUs (AMD EPYC), summing to 7 s.", "HSE06+SOC single point with band energies, 6 runs (3 atoms, 128 k-points, light settings): from 13 s (bands at 20 k-points) to 1.8 min (bands at 375 k-points) on 16 vCPUs, summing to 3.1 min.", "BoltzTraP2, band interpolation and Boltzmann transport, 2 runs (3 atoms, 4 bands): 17 s (344 irreducible k-points) and 23 s (380 irreducible k-points) on 4 vCPUs (Intel Xeon).", "BoltzTraP2, band interpolation and search for valleys (3 atoms, 4 bands, 344 irreducible k-points): 10 s on 4 vCPUs (Intel Xeon).", "Together these used 56 vCPU-minutes."]}}